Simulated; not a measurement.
{"formula": "Sr2IrSi", "space_group": "R3m", "property": "one free layer's structure and bands, and the energy to peel it off the crystal", "method": {"name": "r²SCAN+rVV10", "program": "dft", "known_error": "Layers with moments or a Hubbard U are all but untested against measurement, and in our tests of r²SCAN+rVV10 on others its exfoliation energies lay within the wide scatter of measurements for three crystals and 35% under the one measurement for a fourth, and of gapless layers only graphene has been compared, whose work function it put 0.3 eV too low."}, "notes": ["Those differ slightly, which adds to the error of any difference between the runs, and can by itself fail a check.", "Energies are for each Å² that the layer has in the crystal.", "The layer's values leave out spin–orbit coupling.", "r²SCAN can give a metal moments that the real one lacks, so the layer's may be false, and so may the bands that it has with them.", "The layer was relaxed with about 14 Å of vacuum between its images, keeping its symmetry, and wasn't tested for distortions or unstable vibrations. Its cell is converged to about 0.3% by its stress, with any steps made between relaxations in fixed cells.", "The space group and the ground state are the bulk crystal's, as are the sizes of the errors in the later notes, though their warnings about the method hold for the layer too."], "caution": "Some of these results are doubtful; see the notes after them.", "structure": {"free_layer": {"layer_group_in_its_standard_setting": "p-6m2", "cell": {"a": 4.211, "b": 4.211, "gamma": 120.0}, "columns": ["element", "x", "y", "height_Å"], "atoms": [["Sr", 0.0, 0.0, -2.034], ["Sr", 0.0, 0.0, 2.034], ["Ir", 0.3333, 0.6667, 0.0], ["Si", 0.6667, 0.3333, 0.0]], "relaxed_in": "r²SCAN+rVV10"}, "bulk_crystal": {"cell": {"a": 4.142, "c": 25.045}, "sites": [["Sr", "3a", 0, 0, 0], ["Sr", "3a", 0, 0, 0.1723], ["Ir", "3a", 0, 0, 0.4194], ["Si", "3a", 0, 0, 0.7529]], "relaxed_in": "r²SCAN+rVV10", "starting_structure": "a calculated one from the Alexandria database"}}, "values": {"exfoliation_energy_meV_per_Å2": 52.1, "exfoliation_energy_meV_per_atom": 194, "layer_band_gap_eV": 0.0, "layer_states_at_fermi_level_per_eV_per_atom": 0.83, "layer_work_function_eV": 3.15, "layer_magnetic_order": "ferromagnetic", "layer_net_moment_μB_per_formula_unit": 0.5, "layer_thickness_between_outermost_nuclei_Å": 4.07, "layer_strain_when_freed_percent": 1.7, "layer_spacing_in_the_crystal_Å": 8.35, "shortest_contact_between_layers_Å": 4.69}, "ground_state": {"method": "r²SCAN+rVV10", "program": "dft", "energy_above_hull_meV_per_atom": 17, "magnetic_order": "none"}, "notes_on_the_results": {"notes": ["Unlike the crystal, the free layer has moments, from a start with parallel spins, which alone was tried.", "The shortest contact between the crystal's layers is Sr–Sr, which may be partly a chemical bond, unlike those in the van der Waals crystals of our tests."]}, "run_times": {"this_property": ["r²SCAN+rVV10 single point (4 atoms, 1,568 k-points): 53 s on 4 vCPUs (AMD EPYC).", "r²SCAN+rVV10 single point (4 atoms, 1,568 k-points): 29 s on 16 vCPUs (Intel Xeon).", "r²SCAN+rVV10 single point, 4 runs (4 atoms, cell with vacuum): from 19 s (196 k-points) to 3.8 min (169 k-points, spin-polarised) on 4 vCPUs (AMD EPYC), summing to 6.8 min.", "r²SCAN+rVV10 relaxation in a fixed cell, 3 runs (4 atoms, 196 k-points, spin-polarised, cell with vacuum): from 47 s to 72 s (both of those: 4 steps) on 16 vCPUs (AMD EPYC), summing to 2.8 min.", "r²SCAN+rVV10 single point with band energies (4 atoms, 169 k-points, bands at 96 k-points, spin-polarised, cell with vacuum): 49 s on 16 vCPUs (AMD EPYC).", "Together these used 96 vCPU-minutes."]}}